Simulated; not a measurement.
{"formula": "BeB12C2", "space_group": "R-3m", "property": "Bader charges", "method": {"name": "r²SCAN, with Bader's analysis of the density", "program": "our DFT code", "known_error": "In our tests on over 100 crystals, our DFT code's and VASP's mean charges of an element differed by 0.01 e in the median, and by about 0.3 e at most, in perchlorates, where our DFT code's match a calculation with all the electrons."}, "notes": ["Sites are numbered by element in the order of the structure's list, and are given only where an element's atoms differ by 0.05 e or more.", "A Bader charge is not an oxidation state: in a salt it's usually smaller, and in an alloy it also counts how the atoms share the space.", "Our own script averages the atoms' charges, and gives any maximum of the density on a bond between two like atoms of a non-metal or metalloid to those atoms.", "The remaining notes are on the crystal's structure and ground state.", "r²SCAN can choose the wrong magnetic order, or give one to a crystal that really has none."], "caution": "The crystal's structure or ground state is in some doubt; see the notes after the results.", "structure": {"cell": {"a": 5.594, "c": 12.324}, "sites": [["Be", "3a", 0, 0, 0], ["B", "18h", 0.1097, 0.8903, 0.3872], ["B", "18h", 0.1612, 0.8388, 0.1422], ["C", "6c", 0, 0, 0.1349]], "relaxed_in": "r²SCAN", "starting_structure": "a calculated one from the Materials Project"}, "values": {"mean_charges_e": {"Be": 1.71, "B": 0.27, "C": -2.47}, "charges_of_unlike_sites_e": {"B1": 0.03, "B2": 0.51}, "mean_basin_volumes_Å3": {"Be": 2.0, "B": 6.7, "C": 14.7}}, "ground_state": {"method": "r²SCAN", "program": "our DFT code", "energy_above_hull_meV_per_atom": 97, "magnetic_order": "antiferromagnetic"}, "notes_on_the_results": {"notes": ["The remaining notes are on the crystal's structure and ground state.", "In r²SCAN, a gap as narrow as this crystal's is often half the real one, or less."]}, "run_times": {"this_property": ["Our DFT code, r²SCAN single point with Bader charges (30 atoms, 196 k-points, spin-polarised): 21 s on 16 vCPUs (AMD EPYC)."]}}